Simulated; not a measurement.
{"formula": "LuRh2", "space_group": "Fd-3m", "property": "electron–phonon coupling and superconductivity", "method": {"name": "Harmonic phonons and their coupling to the electrons by linear response in r²SCAN, without spin–orbit coupling, and then the isotropic Eliashberg equations, with an assumed μ* of 0.13, the conventional value (arXiv:cond-mat/9604124), which we take at the phonons' root mean square energy", "program": "dft", "known_error": "In our tests on 39 superconductors it gave 0.3 to 5.5 times the measured transition temperature, and typically 1.3 times, on 20 its λ was typically 1.5 times the value inferred from experiment, and a few metals that hardly superconduct, or don't, got transitions of up to 12 K."}, "notes": ["The mesh of phonons stands for a supercell 13 Å wide. The electrons' smearing of 0.4 eV, with which the phonons were calculated, can hide a weak charge-density wave. For the sums over the Fermi surface, the phonons and their coupling were interpolated onto a much denser mesh.", "A transition temperature of zero means that none was found down to 0.1 K."], "structure": {"origin_choice": 2, "cell": {"a": 7.415}, "sites": [["Lu", "8a", 0.125, 0.125, 0.125], ["Rh", "16d", 0.5, 0.5, 0.5]], "relaxed_in": "r²SCAN", "starting_structure": "a measured one from the Crystallography Open Database"}, "values": {"electron_phonon_coupling_lambda": 0.33, "lambda_by_the_element_that_moves": {"Lu": 0.1, "Rh": 0.24}, "three_lowest_branches_share_of_lambda_percent": 24, "most_strongly_coupled_share_of_the_zone_that_gives_half_of_lambda_percent": 42, "superconducting_temperature_K": 0.0, "superconducting_temperature_at_other_mu_star_K": {"0.10": 0.16, "0.16": 0}, "superconducting_temperature_anisotropic_K": 0.0, "sommerfeld_coefficient_with_phonon_enhancement_mJ_per_K2_per_mol_of_formula_units": 4.6, "states_of_both_spins_at_fermi_level_per_eV_per_atom": 0.49, "plasma_energy_eV": 3.9, "root_mean_square_fermi_speed_1e6_m_per_s": 0.44, "coupling_weighted_logarithmic_mean_phonon_energy_meV": 13, "coupling_weighted_root_mean_square_phonon_energy_meV": 16, "lambda_times_mean_square_phonon_energy_meV2": 82, "phonon_energy_below_which_half_of_lambda_lies_meV": 14, "highest_phonon_energy_meV": 35}, "measured": ["Measured: superconducting temperature 1.27 K (C15).", "Measured: superconducting temperature 1.3 K (Laves)."], "ground_state": {"method": "r²SCAN", "program": "dft", "energy_above_hull_meV_per_atom": 0, "magnetic_order": "none"}, "notes_on_the_results": {"notes": ["With an eighth of the points on the mesh for the Fermi surface, λ comes out 4% lower. The full mesh's density of states is within 3% of the converged one. The phonons' own mesh wasn't refined. At q = (0.5, 0.5, 0.5) in the reciprocal axes of the cell that is given, where a distortion would double the primitive cell, the phonons are merely interpolated, so an instability there could be missed."]}, "run_times": {"this_property": ["r²SCAN single point, 2 runs (6 atoms): 6 s (5×5×5 k-mesh) and 10 s (1,024 k-points) on 4 vCPUs (AMD EPYC).", "r²SCAN relaxation (6 atoms, 7×7×7 k-mesh, 2 steps): 7 s on 4 vCPUs (AMD EPYC).", "r²SCAN DFPT electron–phonon coupling with its ground state, Boltzmann resistivity and Eliashberg equations (6 atoms, 432 k-points, 16-point q-mesh, 8,192-point fine k- and q-mesh): 34 min on 16 vCPUs (AMD EPYC).", "Together these used 9.1 vCPU-hours."]}}